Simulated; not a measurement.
{"formula": "Sc8MnZn2", "space_group": "C2/m", "property": "electric field gradients and quadrupole couplings", "method": {"name": "r²SCAN", "program": "dft", "known_error": "In our tests on 74 crystals, none a known magnet or with a U, 83 quadrupole couplings lay typically 10% from the measured ones, but small ones can be far off, and in four salts with nearly degenerate d orbitals Fe's Mössbauer splittings were mostly 1.6 to 3 times too large."}, "notes": ["The gradients are for atoms at rest. Vzz is the tensor's principal value of largest size. A coupling is the size of eQVzz/h, for the isotope's tabulated quadrupole moment Q (Stone, IAEA, INDC(NDS)-0833, 2021). A site's number counts its element's sites in the structure's order.", "The gradients are those of the magnetic state, whose order, uneven filling of the orbitals or slight distortion can give a site a gradient or an asymmetry that the structure's symmetry forbids. Where it makes a site's atoms differ, the largest is given. An NQR line leaves out the hyperfine field of that order, which would split it.", "The remaining notes are on the crystal's structure and ground state.", "r²SCAN can give a metal moments that are too large, or that the real one lacks, and can choose the wrong order."], "caution": "Some of these results are doubtful; see the notes after them.", "structure": {"cell": {"a": 16.041, "b": 4.83, "c": 6.49, "beta": 110.33}, "sites": [["Sc", "4i", 0.0934, 0, 0.4545], ["Sc", "4i", 0.1666, 0, 0.9629], ["Sc", "4i", 0.3097, 0, 0.7103], ["Sc", "4i", 0.4754, 0, 0.2239], ["Mn", "2a", 0, 0, 0], ["Zn", "4i", 0.3182, 0, 0.3038]], "relaxed_in": "r²SCAN", "starting_structure": "a calculated one from the Alexandria database"}, "values": {"sites": {"Sc1": {"Vzz_1e21_V_per_m2": 0.49, "asymmetry": 0.39, "Vzz_axis": "at 55° to its shortest bond (to Mn)", "isotope": "45Sc", "quadrupole_coupling_size_MHz": 2.6, "highest_NQR_line_MHz": 0.548}, "Sc2": {"Vzz_1e21_V_per_m2": -1.57, "asymmetry": 0.64, "Vzz_axis": "towards a neighbouring Mn", "isotope": "45Sc", "quadrupole_coupling_size_MHz": 8.37, "highest_NQR_line_MHz": 1.72}, "Sc3": {"Vzz_1e21_V_per_m2": -1.29, "asymmetry": 0.07, "Vzz_axis": "along a", "isotope": "45Sc", "quadrupole_coupling_size_MHz": 6.85, "highest_NQR_line_MHz": 1.47}, "Sc4": {"Vzz_1e21_V_per_m2": -1.89, "asymmetry": 0.99, "isotope": "45Sc", "quadrupole_coupling_size_MHz": 10.1, "highest_NQR_line_MHz": 1.93}, "Mn": {"Vzz_1e21_V_per_m2": 3.57, "asymmetry": 0.56, "isotope": "55Mn", "quadrupole_coupling_size_MHz": 28.5, "highest_NQR_line_MHz": 8.11}, "Zn": {"Vzz_1e21_V_per_m2": -4.16, "asymmetry": 0.21, "isotope": "67Zn", "quadrupole_coupling_size_MHz": 12.3, "highest_NQR_line_MHz": 3.65}}}, "ground_state": {"method": "r²SCAN", "program": "dft", "energy_above_hull_meV_per_atom": 61, "magnetic_order": "antiferromagnetic"}, "notes_on_the_results": {"notes": ["At Mn and Zn, a coarser mesh of k-points may change the gradient by up to a quarter, or by 0.04 × 10²¹ V/m² where it is small.", "Where the asymmetry is near 1, Vzz's sign and axis say little."]}, "run_times": {"this_property": ["r²SCAN single point with electric field gradients, 2 runs (22 atoms, spin-polarised): 2.2 min (216 k-points) and 4.2 min (420 k-points) on 16 vCPUs (AMD EPYC)."]}}